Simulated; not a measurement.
{"formula": "AgSnAsTe3", "space_group": "P2_1/m", "property": "Seebeck coefficient against doping and temperature", "of": {"carriers": "electrons"}, "method": {"name": "Boltzmann equation at a constant relaxation time, on HSE06's bands with spin–orbit coupling, as our own script fitted them to its levels and r²SCAN's", "program": "The DFT code and BoltzTraP2 26.3.1", "known_error": "In our tests on 16 doped crystals with gaps under 1 eV in r²SCAN, it missed 66 measured coefficients by 20 μV/K in the median, and nine in ten by under 70. Our checks add no k-points between the lines that a note describes, so a value can occasionally be off by several times what they show, above all where many bands cross near an edge, as in a supercell."}, "notes": ["The undoped values hang on the gap, and the coefficient above all on the assumption that electrons and holes have the same relaxation time. At 300 K they hold only for a perfect crystal, since a real one's defects can outnumber so few carriers.", "Each mass is that of one parabolic band with as many electrons and the same conductivity or Seebeck coefficient. Those are of the electrons alone, and count the undoped crystal's own among them.", "The values without an axis are for grains of all orientations side by side. In so low a symmetry the axes are the conductivity's principal ones, which are found anew at each doping and temperature.", "While one sign of carrier conducts, the coefficient depends on how the relaxation time changes with energy, and not on its length. The second set of values has scattering in proportion to the density of states, which in doped crystals missed measurements by more, nearly always falling short, and sometimes had the wrong sign.", "The highest power factor is sought among the dopings of 10¹⁷ to 10²¹ per cm³ that give the coefficient the carriers' own sign, and leave the Fermi level within 0.5 eV of the gap.", "Doping only moves the Fermi level in the static crystal's bands, which is crude at 10²¹ per cm³. Phonon drag and polarons are left out, and whether the crystal can be so doped or so heated isn't calculated.", "The remaining notes are on the crystal's structure and ground state.", "r²SCAN+rVV10 puts Cu's and Ag's filled d levels too high, so such a compound's gap is typically 0.6 to 1.1 eV too narrow, and can close."], "values": {"net_doping_per_cm3": [1e+18, 1e+19, 1e+20, 1e+21], "seebeck_coefficient_microvolt_per_K": {"300 K": [-501, -309, -142, -34], "600 K": [-401, -405, -220, -73], "900 K": [-127, -280, -268, -107]}, "seebeck_coefficient_with_scattering_by_density_of_states_microvolt_per_K": {"300 K": [-396, -208, -83, -4], "600 K": [-390, -328, -156, -24], "900 K": [-176, -268, -203, -50]}, "seebeck_coefficient_by_axis_microvolt_per_K": {"best conducting": {"300 K": [-504, -311, -141, -25], "600 K": [-499, -401, -212, -64], "900 K": [50, -351, -258, -98]}, "second": {"300 K": [-504, -312, -147, -45], "600 K": [-227, -417, -239, -88], "900 K": [-279, -167, -286, -122]}, "third": {"300 K": [-490, -298, -137, -33], "600 K": [-478, -400, -214, -65], "900 K": [-263, -344, -262, -93]}}, "conductivity_over_relaxation_time_1e18_per_ohm_m_s": {"300 K": [0.11, 1.0, 8.8, 59], "600 K": [0.12, 0.82, 7.7, 56], "900 K": [0.88, 1.2, 6.7, 52]}, "conductivity_over_relaxation_time_by_axis_1e18_per_ohm_m_s": {"best conducting": {"300 K": [0.17, 1.7, 14, 79], "600 K": [0.18, 1.3, 12, 76], "900 K": [1.2, 1.6, 10, 70]}, "second": {"300 K": [0.087, 0.84, 7.3, 68], "600 K": [0.13, 0.72, 6.9, 64], "900 K": [1.1, 1.3, 6.6, 59]}, "third": {"300 K": [0.063, 0.6, 4.9, 30], "600 K": [0.063, 0.45, 4.1, 28], "900 K": [0.38, 0.56, 3.5, 25]}}, "undoped_seebeck_coefficient_microvolt_per_K": {"300 K": -106, "600 K": -102, "900 K": -102}, "undoped_seebeck_coefficient_with_scattering_by_density_of_states_microvolt_per_K": {"300 K": -277, "600 K": -195, "900 K": -159}, "undoped_seebeck_coefficient_by_axis_microvolt_per_K": {"best conducting": {"300 K": 409, "600 K": 176, "900 K": 77}, "second": {"300 K": -587, "600 K": -354, "900 K": -263}, "third": {"300 K": -449, "600 K": -302, "900 K": -247}}, "undoped_conductivity_over_relaxation_time_1e18_per_ohm_m_s": {"300 K": 0.00016, "600 K": 0.087, "900 K": 0.86}, "undoped_conductivity_over_relaxation_time_by_axis_1e18_per_ohm_m_s": {"best conducting": {"300 K": 0.00022, "600 K": 0.12, "900 K": 1.2}, "second": {"300 K": 0.00018, "600 K": 0.1, "900 K": 1.0}, "third": {"300 K": 7.3e-05, "600 K": 0.038, "900 K": 0.37}}, "undoped_carriers_of_each_sign_per_cm3": {"300 K": 810000000000000.0, "600 K": 6.2e+17, "900 K": 7.7e+18}, "fermi_level_above_the_conduction_band_bottom_eV": {"300 K": [-0.08, -0.02, 0.06, 0.26], "600 K": [-0.22, -0.11, 0.02, 0.24], "900 K": [-0.24, -0.2, -0.04, 0.22]}, "conductivity_mass_in_electron_masses": {"300 K": [0.26, 0.27, 0.32, 0.48], "600 K": [0.34, 0.35, 0.37, 0.5], "900 K": [0.41, 0.41, 0.42, 0.55]}, "seebeck_mass_in_electron_masses": {"300 K": [1.1, 1.1, 1.2, 1.1], "600 K": [1.2, 1.2, 1.2, 1.3], "900 K": [1.2, 1.2, 1.3, 1.3]}, "highest_power_factor_over_relaxation_time_1e10_W_per_m_K2_s": {"300 K": 18, "600 K": 42, "900 K": 66}, "doping_at_that_power_factor_per_cm3": {"300 K": 1e+20, "600 K": 2e+20, "900 K": 4e+20}, "seebeck_coefficient_at_that_power_factor_microvolt_per_K": {"300 K": -144, "600 K": -155, "900 K": -157}, "gap_of_these_bands_eV": 0.53}, "structure": {"cell": {"a": 8.567, "b": 4.177, "c": 9.691, "beta": 102.17}, "sites": [["Ag", "2e", 0.07, 0.25, 0.0906], ["Sn", "2e", 0.2111, 0.25, 0.7796], ["As", "2e", 0.6828, 0.25, 0.6139], ["Te", "2e", 0.1002, 0.25, 0.3812], ["Te", "2e", 0.5656, 0.25, 0.338], ["Te", "2e", 0.7236, 0.25, 0.9823]], "relaxed_in": "r²SCAN+rVV10", "starting_structure": "a calculated one from the Alexandria database"}, "ground_state": {"method": "r²SCAN+rVV10", "program": "dft", "energy_above_hull_meV_per_atom": 70, "magnetic_order": "none"}, "notes_on_the_results": {"notes": ["The bands are r²SCAN's, corrected by a fit to HSE06's own levels at 48 k-points. Near the edges the fit misses a point that is left out of it by about 7 meV, on average.", "The bands have a gap of 0.53 eV, against a gap of 0.37 eV in r²SCAN with spin–orbit coupling. HSE06 was made self-consistent on a thin k-mesh, which can widen a narrow gap by about 0.05 eV.", "Within 0.3 eV of their bottom, the conduction bands have minima at a point near k = (0.23, 0.38, 0.35) (4 valleys), at a point near k = (0.02, 0.44, −0.17) (2 valleys, 0.04 eV higher), at a point near k = (0.04, 0.5, 0.23) (2 valleys, 0.14 eV higher) and at the zone-boundary point k = (0, 0, 0.5) (one valley, 0.14 eV higher). Here k is in the reciprocal axes of the conventional cell. Valleys with a barrier of under 15 meV between them count as one. Where two bands cross, the interpolation can make the crossing look like a valley.", "The sums count the calculated bands' states within 1.2 eV of the band edges, with BoltzTraP2's limit on the Fermi function's argument (fd._FD_XMAX) set to 60. For the second set, our script finds the mean squared velocity at each energy in bins of 0.005 meV, on up to eight randomly shifted k-meshes.", "BoltzTraP2 interpolated the bands from 3,486 k-points that symmetry leaves distinct, and misses further points near the edges by about 1 meV. The crystal's lattice planes lie up to 9.5 Å apart, so each k-point near a band edge was put on a line of 16 across the zone, at right angles to those planes. As a check, the sums were repeated with lines of half as many, and with a Fourier series that is smoother from one line to the next, each time with other random shifts. That changes the given tables of Seebeck coefficients and conductivities by 2% or less, with a coefficient's size taken as at least 86 μV/K and at most 500.", "The undoped crystal's own electrons and holes change the coefficient by 10 μV/K or more up to 10¹⁸ per cm³ at 600 K and up to 10¹⁹ at 900 K, and the second set's often at heavier doping and lower temperature too. Those values hang on the gap, and on giving electrons and holes the same relaxation time."]}, "run_times": {"this_property": ["r²SCAN single point, 2 runs (12 atoms): 14 s (30 k-points) and 24 s (120 k-points) on 4 vCPUs (AMD EPYC).", "r²SCAN single point with band energies, 4 runs (12 atoms, 72 k-points): from 13 s (bands at 63 k-points) to 19 s (bands at 137 k-points) on 16 vCPUs (AMD EPYC), summing to 58 s.", "r²SCAN+SOC single point with band energies, 16 runs (12 atoms, 60 k-points): from 19 s (bands at 23 k-points) to 89 s (bands at 67 k-points) on 16 vCPUs, summing to 16 min.", "Gaussian-process model of a hybrid's correction to the bands, 4 runs: 3 to 6 s each on 4 vCPUs (Intel Xeon), summing to 19 s.", "HSE06+SOC single point with band energies, 4 runs (12 atoms, 12 k-points, light settings): from 1.8 min (bands at 9 k-points) to 3.1 min (bands at 12 k-points) on 32 vCPUs (Intel Xeon), summing to 9.8 min.", "r²SCAN+SOC single point with band energies, 34 runs (12 atoms, 60 k-points): from 47 s (bands at 81 k-points) to 3.1 min (bands at 80 k-points) on 16 vCPUs (Intel Xeon), summing to 67 min.", "BoltzTraP2, band interpolation and Boltzmann transport, 2 runs (12 atoms, 10 bands): 2.1 min (2,485 irreducible k-points) and 2.3 min (3,486 irreducible k-points) on 16 vCPUs.", "BoltzTraP2, band interpolation and Boltzmann transport (12 atoms, 10 bands, 3,486 irreducible k-points): 94 s on 4 vCPUs (AMD EPYC).", "BoltzTraP2, band interpolation and search for valleys (12 atoms, 10 bands, 764 irreducible k-points): 34 s on 4 vCPUs (AMD EPYC).", "Together these used 29 vCPU-hours."]}}